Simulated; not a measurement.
{"reaction": "[WO₃F(OH)]²⁻ + HF ⇌ [WO₂F₂(OH)₂]²⁻", "what": "Exchange of hydroxide, oxide or water for HF, to give W(VI) with 2 × fluoride, at a net charge of −2", "ligand": {"name": "fluoride", "as_a_neutral_molecule": "HF", "SMILES_without_its_movable_protons,_and_with_its_donors_numbered": "[F-:1]"}, "about": "An equilibrium in water at 25 °C and infinite dilution, of the sort that decides what wet etches, cleans and polishes dissolve and keep in solution. A complex here has one central atom, and is given in its lowest form found, with whatever number of bound waters that has. Ions and ligands are crossed to fill series, so many of these species would really precipitate, polymerise or react further, or form too slowly to be seen, and none of that is considered.", "series": ["Exchange of hydroxide, oxide or water for HF, to give M(VI) with 2 × fluoride, at a net charge of −2", "Exchange of hydroxide, oxide or water for L, with a charge of 0, to give W(VI) with 2 × L, at a net charge of −2", "Exchange of hydroxide, oxide or water for HF, to give W(VI) with n × fluoride, at a net charge of −2", "Exchange of hydroxide, oxide or water for HF, to give W(VI) with 2 × fluoride, at a net charge of q"], "method": {"solvent": "There are two models of the water, both inside a continuum. The fuller one gives each solute 12 explicit outer waters, beyond any that are bound to its centre. The other has no outer waters. The continuum has no hydrogen bonds, and hydrates small or highly charged ions too weakly, so without outer waters a reaction that neutralises charge is often too favourable by many powers of ten.", "structures": "The learned potential OrbMol-v2, with a cheap continuum and corrections from DFT, searched the number of bound waters, the donors, the protons' places, the shape and the conformation. The lowest forms were then relaxed in B3LYP-D4 by PySCF, in C-PCM water with SMD's radii, with def2-SVP on H to F, def2-TZVP on heavier atoms (less the main groups' f functions), and diffuse functions on N, chalcogens and halogens. They were ranked by their free energy in ωB97M-V, the main method, less 8 kJ/mol for each bound water, which is our estimate of its gain from outer waters. The lowest was given outer waters, as were any close second and any likely form with one or two more bound waters, which may last only among outer ones. The lowest of those was then taken, by that method and the potential's vibrations, or by DFT's own where those were in doubt. It's used in every method. The model with no outer waters uses the form from which that cluster was begun, which needn't be its own lowest. Except under its clusters, a species is described below as it is with no outer waters.", "outer_waters": "The learned potential searched about 250 arrangements of the outer waters on that form, and B3LYP-D4 relaxed the whole of the likeliest cluster in which the solute keeps its protons and ligands. Its vibrations are from one-sided differences of DFT's forces, less the potential's estimate of their anharmonic error. A solute X has the chemical potential of X(H₂O)₁₂, less that of (H₂O)₁₂ at a twelfth of the liquid's concentration. One minimum so stands for the liquid's many arrangements. Bound waters may come off as it relaxes, which leaves more than 12 outer ones, and those further ones are subtracted at water's own chemical potential. The solute's conformation isn't searched again among the waters, so it may keep an inner hydrogen bond that they would really open. A free ligand, or an ion with only water's ligands, usually has the mean of two or three independent searches. Any CCSD(T) value with outer waters is ωB97M-V's, plus what CCSD(T) changes in the reaction without them, in which each proton is for this counted as H₃O⁺ less H₂O. There is none if a species has another form among the waters.", "free_energies": "All methods share the terms for nuclear motion: a rigid rotor with B3LYP-D4's unscaled harmonic vibrations, from differences of its forces, with Grimme's free-rotor entropy for modes under about 100 cm⁻¹. Small imaginary wavenumbers, which waters' nearly free turns often give, count as real. The terms include the spin's multiplicity and the symmetry number, which for a complex and its clusters is that of its donors on the nearest ideal polyhedron, halved if it's chiral and its ligand isn't. A linear complex has the whole molecule's, if that is larger. Other forms, conformers and orbital degeneracy aren't counted. Solutes are at 1 mol/L, and water is the pure liquid.", "stand_ins": "So it searched again, with a closed-shell element standing in for the centre, for the forms and outer waters of [WO₃F(OH)]²⁻, and for the forms and outer waters of [WO₂F₂(OH)₂]²⁻. DFT relaxed both results with the real element, and the second was taken if it was clearly lower or a new form.", "energies": "Final energies are single points by PySCF, in the def2-TZVPD basis with density fitting, in SMD's continuum of water at 25 °C, with SMD18's radii for Br and I and at least 2 Å for each metal. Elements past Kr have def2's scalar-relativistic core potentials, and there is no other relativity, no spin–orbit coupling and no counterpoise correction. The second continuum is C-PCM, with 1.2 times the van der Waals radii (1.32 Å for H, and at least 2.4 Å for metals) and no surface tensions. The values in a vacuum are on the same structures. There most ions with two or more negative charges don't bind their last electrons, which only the basis holds in. CCSD(T) is a composite estimate of its basis limit in a vacuum, with ωB97M-V's solvation energy added: Hartree–Fock in quadruple zeta, MP2's correlation extrapolated from triple and quadruple zeta (both by PySCF), and Psi4's DLPNO-CCSD(T) less its local MP2 in triple zeta, with its normal cut-offs, but for a tight one on pairs and looser ones on triples. The bases are jun-cc-pV(n+d)Z for H, B to F and Al to Cl, cc-pwCVnZ for the d block, and aug-cc-pwCVnZ less its highest diffuse shell for the heavier p block, with core potentials from Cu on. The d block's outer cores and the heavier p block's d shells are correlated, and other cores are frozen. On 14 small reactions of ours, the local approximation was 0.014 eV (0.6% of their mean size) from canonical CCSD(T) on average, and at most 0.04 eV (3%), and bound every complex a little too weakly. The local approximation can err more for a metal's oxo ions than for other species. On seven such reactions it was within 0.04 eV of canonical CCSD(T) for four, and off by 1.0, 2.2 and 2.3 powers of ten for the rest, the last being for HMnO₄'s pKa with no outer waters, which it puts at −2.0 against the canonical −4.3 (about 50% off).", "water": "With outer waters, a water molecule's chemical potential is the step from (H₂O)₁₂ to (H₂O)₁₃, by the means of about 16 searches of each. Without them, it's that of one molecule in the continuum, at 55.34 mol/L.", "properties": "Charges, spins and Wiberg's bond orders are of ωB97M-V's orbitals in SMD, in intrinsic atomic orbitals that are built on the free atoms' Hartree–Fock orbitals. The frontier levels are that calculation's too, where the lowest empty one is often a diffuse state, and the dipole is about the centre of mass.", "tests": "Of 464 species that were searched again with twice the starts, 13 came out over 14 kJ/mol lower with outer waters, which is 2.5 powers of ten in a constant, and 13 as much higher. The largest fall was 25 kJ/mol. Of 925 searches of outer waters on ions that had several, 1 ended over 25 kJ/mol above their middle one, or the lower of two. Such a stray is left out, but wouldn't be noticed in a complex with a ligand, which nearly always has only one. In 189 reactions with no outer waters, ωB97M-V/def2-QZVPPD was 2.9 kJ/mol from the main method on average (4.2% of their free energies' mean size). In 189 reactions with no outer waters, ωB97M-V by Psi4 was 0.9 kJ/mol from the main method on average (1.3% of their free energies' mean size).", "runs": "The runs below include those on rival forms, whose warnings needn't apply to the forms that are used."}, "doubts": ["Some of these results are doubtful; see the notes after them."], "results": [{"model": "with 12 outer waters", "equation": "[WO₃F(OH)]²⁻ + HF ⇌ [WO₂F₂(OH)₂]²⁻", "known_error": "We found too few measured constants of this sort to check it. As a rough guide, this is the check of our binding constants. Against 553 binding constants that were measured, or follow from measured constants, ωB97M-V's values with 12 outer waters were 2.5 powers of ten off on average (50% of their mean size), with a mean error of +1.8.", "scatter": "Independent searches of one solute's outer waters scatter by about 6 kJ/mol, which here is a standard deviation of about 1.5 in the value.", "log₁₀ K of exchange": {"ωB97M-V": 7.2, "PBE0-D3(BJ)": 3.6, "r²SCAN-D4": 4.9, "CCSD(T)": 5.0}, "agreement": "The 4 methods agree in sign, and span 3.6, or 50% of ωB97M-V's value. They share the structures and the model of the water, whose errors aren't in that spread."}, {"model": "with no outer waters", "equation": "[WO₃F(OH)]²⁻ + HF ⇌ [WO₂F₂(OH)₂]²⁻", "known_error": "We found too few measured constants of this sort to check it. As a rough guide, this is the check of our binding constants. Against 553 binding constants that were measured, or follow from measured constants, ωB97M-V's values with no outer waters were 9.3 powers of ten off on average (185% of their mean size), with a mean error of +9.3.", "log₁₀ K of exchange": {"ωB97M-V": 8.8, "PBE0-D3(BJ)": 7.1, "r²SCAN-D4": 8.9, "LC-ωPBE-D3(BJ)": 8.9, "CCSD(T)": 6.6}, "agreement": "The 5 methods agree in sign, and span 2.3, or 26% of ωB97M-V's value. They share the structures and the model of the water, whose errors aren't in that spread.", "in_another_continuum": {"ωB97M-V in C-PCM": 11.0}}], "free_energy's_parts_kJ_per_mol": {"ωB97M-V energy in a vacuum": -129.8, "ωB97M-V SMD solvation": 38.4, "B3LYP-D4 nuclear motion, with spin and symmetry": 40.9, "total with no outer waters": -50.5, "ωB97M-V change to the model with outer waters": 9.4, "total with 12 outer waters": -41.0}, "species": [{"species": "[WO₃F(OH)]²⁻", "spin": "singlet", "coordination_number": 5, "shape": "distorted trigonal bipyramidal", "opposite_each_other": ["F and O"], "bonds_to_the_centre": [{"donor": "F", "B3LYP-D4_lengths_Å": [2.105], "ωB97M-V_bond_orders": [0.35]}, {"donor": "O", "B3LYP-D4_lengths_Å": [1.779, 1.78, 1.781], "ωB97M-V_bond_orders": [1.4, 1.4, 1.43]}, {"donor": "OH", "B3LYP-D4_lengths_Å": [2.006], "ωB97M-V_bond_orders": [0.63]}], "ωB97M-V_charges_e": {"W": 2.05, "F": -0.73, "O, on average": -0.92, "OH": -0.55}, "most_positive_proton": {"on": "O", "ωB97M-V_charge_e": 0.384, "B3LYP-D4_bond_length_Å": 0.97}, "ωB97M-V_levels_eV": {"highest filled": -9.617, "lowest empty": 1.055}, "ωB97M-V_dipole_D": 3.04, "ωB97M-V_SMD_solvation_energy_kJ_per_mol": -912.7, "CCSD_T1_diagnostic": 0.0228, "B3LYP-D4_zero_point_energy_kJ_per_mol": 61.4, "symmetry_number": 1, "searched": {"relaxations by the learned potential": 528, "constitutions ranked by DFT": 17, "forms that DFT began to relax": 16}, "other_forms": [{"form": "[WO₂F(OH)₃]²⁻", "spin": "singlet", "shape": "octahedral", "donors": {"F": 1, "OH": 3, "O": 2}, "free_energy_above_it_with_no_outer_waters_kJ_per_mol": {"ωB97M-V": 13.7, "PBE0-D3(BJ)": 21.6, "r²SCAN-D4": 14.2, "LC-ωPBE-D3(BJ)": 15.3}}, {"form": "[WO₃F(OH)(H₂O)]²⁻", "spin": "singlet", "shape": "octahedral", "donors": {"F": 1, "O": 3, "OH": 1, "H₂O": 1}, "free_energy_above_it_with_no_outer_waters_kJ_per_mol": {"ωB97M-V": 20.1, "PBE0-D3(BJ)": 25.1, "r²SCAN-D4": 18.2, "LC-ωPBE-D3(BJ)": 23.6}}], "forms_compared_with_outer_waters": {"about": "Each is from its own search, and as DFT left it. Their free energies are by ωB97M-V and the learned potential's vibrations, and are unsure by about 10 kJ/mol. ", "forms": [{"form": "[WO₃F(OH)]²⁻", "spin": "singlet", "shape": "trigonal bipyramidal", "donors": {"F": 1, "O": 3, "OH": 1}, "free_energy_kJ_per_mol": 0}, {"form": "[WO₂F(OH)₃]²⁻", "spin": "singlet", "shape": "octahedral", "donors": {"F": 1, "OH": 3, "O": 2}, "free_energy_kJ_per_mol": 3}]}, "its_clusters_with_outer_waters": [{"hydrogen_bonds_given_to_the_outer_waters": 1, "hydrogen_bonds_taken_from_them": 9, "ωB97M-V_charge_on_them_e": -0.5, "B3LYP-D4_bonds_to_the_centre_Å": {"F": [2.2], "O": [1.77, 1.771, 1.781], "OH": [1.983]}, "ωB97M-V_chemical_potential_less_that_with_no_outer_waters_kJ_per_mol": -20.9}]}, {"species": "HF", "spin": "singlet", "most_positive_proton": {"on": "F", "ωB97M-V_charge_e": 0.511, "B3LYP-D4_bond_length_Å": 0.936}, "ωB97M-V_most_negative_donor's_charge_e": -0.51, "ωB97M-V_levels_eV": {"highest filled": -14.327, "lowest empty": 2.126}, "ωB97M-V_dipole_D": 2.17, "ωB97M-V_SMD_solvation_energy_kJ_per_mol": -17.9, "CCSD_T1_diagnostic": 0.01, "B3LYP-D4_zero_point_energy_kJ_per_mol": 23.4, "symmetry_number": 1, "searched": {"relaxations by the learned potential": 88, "constitutions ranked by DFT": 1, "forms that DFT began to relax": 1}, "its_clusters_with_outer_waters": [{"hydrogen_bonds_given_to_the_outer_waters": 1, "hydrogen_bonds_taken_from_them": 2, "ωB97M-V_charge_on_them_e": 0.17, "ωB97M-V_chemical_potential_less_that_with_no_outer_waters_kJ_per_mol": -12.1}, {"hydrogen_bonds_given_to_the_outer_waters": 1, "hydrogen_bonds_taken_from_them": 1, "ωB97M-V_charge_on_them_e": 0.16, "ωB97M-V_chemical_potential_less_that_with_no_outer_waters_kJ_per_mol": -9.1}, {"hydrogen_bonds_given_to_the_outer_waters": 1, "hydrogen_bonds_taken_from_them": 2, "ωB97M-V_charge_on_them_e": 0.17, "ωB97M-V_chemical_potential_less_that_with_no_outer_waters_kJ_per_mol": -8.6}]}, {"species": "[WO₂F₂(OH)₂]²⁻", "spin": "singlet", "coordination_number": 6, "shape": "distorted octahedral", "opposite_each_other": ["F and O", "F and O", "OH and OH"], "bonds_to_the_centre": [{"donor": "F", "B3LYP-D4_lengths_Å": [2.076, 2.077], "ωB97M-V_bond_orders": [0.38, 0.38]}, {"donor": "O", "B3LYP-D4_lengths_Å": [1.761, 1.761], "ωB97M-V_bond_orders": [1.55, 1.55]}, {"donor": "OH", "B3LYP-D4_lengths_Å": [1.991, 1.991], "ωB97M-V_bond_orders": [0.67, 0.67]}], "ωB97M-V_charges_e": {"W": 2.11, "F, on average": -0.71, "O, on average": -0.82, "OH, on average": -0.52}, "most_positive_proton": {"on": "O", "ωB97M-V_charge_e": 0.387, "B3LYP-D4_bond_length_Å": 0.969}, "ωB97M-V_levels_eV": {"highest filled": -9.958, "lowest empty": 1.084}, "ωB97M-V_dipole_D": 1.42, "ωB97M-V_SMD_solvation_energy_kJ_per_mol": -892.2, "CCSD_T1_diagnostic": 0.0216, "B3LYP-D4_zero_point_energy_kJ_per_mol": 93.6, "symmetry_number": 2, "searched": {"relaxations by the learned potential": 528, "constitutions ranked by DFT": 20, "forms that DFT began to relax": 12}, "other_forms": [{"form": "[WO₃F₂]²⁻", "spin": "singlet", "shape": "trigonal bipyramidal", "donors": {"F": 2, "O": 3}, "free_energy_above_it_with_no_outer_waters_kJ_per_mol": {"ωB97M-V": 10.2, "PBE0-D3(BJ)": 3.3, "r²SCAN-D4": 11.0, "LC-ωPBE-D3(BJ)": 9.1}}], "B3LYP-D4_harmonic_wavenumbers_cm⁻¹": "162 163 182 232 241 244 295 297 334 366 386 388 406 519 563 758 774 832 917 3796 3797", "B3LYP-D4_atoms_Å": "W 0.000 0.000 0.000; F 1.835 -0.921 0.308; F -0.051 -0.282 2.057; O 0.209 -0.154 -1.741; O 1.150 1.582 0.376; O -0.785 -1.827 0.105; O -1.452 0.991 0.097; H 2.081 1.331 0.472; H -0.950 -2.091 1.023", "its_clusters_with_outer_waters": [{"hydrogen_bonds_given_to_the_outer_waters": 2, "hydrogen_bonds_taken_from_them": 9, "ωB97M-V_charge_on_them_e": -0.42, "B3LYP-D4_bonds_to_the_centre_Å": {"F": [2.139, 2.155], "O": [1.746, 1.755], "OH": [1.962, 1.964]}, "ωB97M-V_chemical_potential_less_that_with_no_outer_waters_kJ_per_mol": -21.4}], "the_first_cluster's_B3LYP-D4_atoms_Å": "W 0.000 0.000 0.000; F 2.137 -0.098 -0.048; F 0.400 -1.188 1.752; O 0.010 0.933 -1.486; O 0.399 1.457 1.256; O 0.192 -1.757 -0.852; O -1.709 -0.072 0.350; H 1.188 1.449 1.861; H 0.639 -2.477 -0.353; O 2.675 -1.135 3.243; H 3.298 -1.476 2.571; H 1.814 -1.177 2.773; O 3.736 -2.047 0.766; H 4.539 -2.116 0.229; H 3.205 -1.311 0.375; O -2.083 -2.759 -1.940; H -2.430 -3.388 -1.289; H -1.251 -2.402 -1.531; O 1.414 -3.601 0.881; H 0.987 -2.955 1.477; H 2.327 -3.247 0.801; O -3.882 -0.726 -2.304; H -3.240 -1.470 -2.178; H -4.392 -0.966 -3.091; O -2.393 1.613 -2.730; H -2.927 0.799 -2.591; H -1.534 1.411 -2.302; O 2.587 1.612 2.857; H 3.191 1.783 2.100; H 2.725 0.659 3.072; O -2.018 4.266 0.306; H -1.068 4.217 0.064; H -2.067 3.681 1.093; O 3.868 1.884 0.390; H 3.252 1.157 0.135; H 4.754 1.502 0.309; O 0.764 3.839 -0.096; H 0.681 2.976 0.378; H 1.234 4.414 0.526; O -1.814 2.484 2.490; H -0.997 2.077 2.106; H -1.508 2.954 3.280; O -0.995 -0.707 4.025; H -0.502 -0.868 3.191; H -0.370 -0.949 4.724"}], "notes_on_the_results": {"doubts": ["[WO₂F₂(OH)₂]²⁻: In a cluster with outer waters: It has an imaginary wavenumber of 114i cm⁻¹, which was counted as real, so it may not be a minimum."]}, "run_times": ["a search by a learned potential (OrbMol-v2, with a cheap continuum), with single points by B3LYP-D4 in C-PCM water in PySCF, 4 runs (2 to 13 atoms): 18 to 91 s each on 8 vCPUs (AMD EPYC).", "relaxation of the likeliest forms by B3LYP-D4 in C-PCM water, in PySCF, 9 runs (2 to 10 atoms): 16 to 174 s each on 4 vCPUs (AMD EPYC).", "a search by a learned potential (OrbMol-v2, with a cheap continuum), with single points and forces by B3LYP-D4 in C-PCM water in PySCF, 2 runs (12 to 13 atoms): 115 to 183 s each on 8 vCPUs (AMD EPYC, Intel Xeon).", "a search by a learned potential (OrbMol-v2, with a cheap continuum and a closed-shell stand-in for the centre), with single points by B3LYP-D4 in C-PCM water in PySCF, 2 runs (12 to 13 atoms): 42 to 69 s each on 8 vCPUs (AMD EPYC, Intel Xeon).", "a search by a learned potential (OrbMol-v2, with a cheap continuum and a closed-shell stand-in for the centre), with single points and forces by B3LYP-D4 in C-PCM water in PySCF, 2 runs (12 to 13 atoms): 145 to 163 s each on 8 vCPUs (AMD EPYC).", "vibrations by B3LYP-D4 in C-PCM water, in PySCF, 7 runs (2 to 10 atoms): 5 to 254 s each on 4 vCPUs (AMD EPYC, Intel Xeon).", "def2-TZVPD single points in PySCF, in four functionals in SMD water, and in ωB97M-V also in C-PCM and a vacuum, 11 runs (2 to 10 atoms): 9 to 290 s each on 4 vCPUs (AMD EPYC).", "a search for forms with more bound waters by a learned potential (OrbMol-v2, with a cheap continuum), with single points by B3LYP-D4 in C-PCM water in PySCF, 2 runs (12 to 13 atoms): 21 to 35 s each on 8 vCPUs (AMD EPYC, Intel Xeon).", "a search of outer waters by a learned potential (OrbMol-v2, with a cheap continuum), 6 runs (38 to 46 atoms): 374 to 811 s each on 32 vCPUs (AMD EPYC, Intel Xeon).", "relaxation with outer waters by B3LYP-D4 in C-PCM water, in PySCF, 9 runs (38 to 46 atoms): 313 to 1,173 s each on 16 vCPUs (AMD EPYC, Intel Xeon).", "a search of outer waters by a learned potential (OrbMol-v2, with a cheap continuum), with a closed-shell stand-in for the centre, 3 runs (43 to 46 atoms): 658 to 1,345 s each on 32 vCPUs (AMD EPYC, Intel Xeon).", "def2-TZVPD single points in PySCF, in three functionals in SMD water, 3 runs (43 to 46 atoms): 584 to 1,056 s each on 16 vCPUs (AMD EPYC, Intel Xeon).", "vibrations with outer waters by B3LYP-D4 in C-PCM water, in PySCF, 6 runs (38 to 45 atoms): 856 to 1,827 s each on 32 vCPUs (AMD EPYC, Intel Xeon).", "def2-TZVPD single points in PySCF, in three functionals in SMD water, 3 runs (38 atoms): 551 to 857 s each on 8 vCPUs (AMD EPYC, Intel Xeon).", "relaxation of the likeliest forms by B3LYP-D4 in C-PCM water, in PySCF (12 atoms): 79 s on 8 vCPUs (AMD EPYC)."]}